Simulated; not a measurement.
{"formula": "Pr2(HPO3)3·H2O", "space_group": "P2_1/c", "property": "point defect", "of": {"defect": "interstitial O"}, "method": {"name": "r²SCAN supercell at one k-point, searched from several starting structures in PBEsol, corrected for its size, and set against HSE06's band edges", "program": "VASP 6.6.1, with our DFT code for the band edges and the permittivity, and pydefect 0.10.1 for the correction", "known_error": "This sort of defect wasn't checked systematically, but donors' levels deeper than 0.1 eV were 0.4 eV from measured ones on average, and anion vacancies' 0.6 eV; formation energies were 0.5 eV off for Schottky and Frenkel pairs, nearly all in halides, and a like calculation of neutral oxygen vacancies was 0.8 eV off."}, "notes": ["Charges from +2 to −2 were calculated, in a supercell of 160 atoms whose images lie 12.6 Å apart. There, at one mean-value k-point, away from Γ, VASP relaxed 16 defect structures with PBEsol, and then, with r²SCAN, the best at each charge that the defect held. A relaxation stops, often at its first step in the second functional, once it is predicted to gain under 4 meV more in the first or 8 meV in the second, and that gain is counted. One that runs out of steps may have up to 50 meV left. The size correction (after Kumagai and Oba) uses a static permittivity of 6.5 to 7.5 by axis.", "Aligned by the mean electrostatic potential, HSE06's valence-band top lies 0.79 eV below r²SCAN's, and its conduction-band bottom 0.37 eV above r²SCAN's, whose gap is 6.26 eV with the supercell's settings. The 4f electrons of Pr are held in the core, so any band edge, level or trapping that they would bring is left out. Unless it is said below, a deep level stays put while those edges move, so its depth changes by that edge's shift.", "By these energies the crystal can't form from H₂ and O₂ at 1000 K and 1 bar (−0.71 eV for H and −1.10 eV for O), so, of the growths that its competing phases allow, the one that needs the least of those gases is taken, whether or not it is the best. These energies put the crystal 29 meV per atom above its competing phases of other formulas, which is within the functional's error, so it is taken as level with them, which narrows the chemical potentials' range or fixes them. From its element at 0 K, whatever else that would form, it costs 3.20 eV less.", "The remaining notes are on the crystal's structure and ground state.", "Pr is calculated as trivalent, with its 4f electrons held in the core, so their moment and levels are left out. Its PAW file is pslibrary's, regenerated with an added f projector that was set by agreement with VASP.", "The gap in r²SCAN is usually too narrow, but the 4f levels that are left out, above all Pr's and Tb's, can really lie inside a wide gap, and make the real one narrower still."], "caution": "Some of these results are doubtful; see the notes after them.", "values": {"host_band_gap_eV": 7.43, "stable_charges": [1, 0, -1, -2], "transition_levels": [{"charges": "+1/0", "above_valence_band_eV": 1.11, "below_conduction_band_eV": 6.32}, {"charges": "0/-1", "above_valence_band_eV": 3.06, "below_conduction_band_eV": 4.36}, {"charges": "-1/-2", "above_valence_band_eV": 4.05, "below_conduction_band_eV": 3.37}], "formation_energy_with_fermi_level_at_valence_band_top_eV": {"+2": 3.63, "+1": 3.63, "0": 4.74, "-1": 7.8, "-2": 11.86}, "formation_energy_with_fermi_level_in_mid_gap_eV": 4.09, "growth_for_these_energies": {"chemical_potentials_from_elements_at_0_K_eV": {"O": -3.19}, "in_equilibrium_with": ["the phases into which the crystal would decompose, in its place", "solid PH₃ from our own calculations", "solid (H₃PO₄)₂·H₂O from the Materials Project", "solid PrPO₄ from the Materials Project"]}, "unpaired_electrons": {"+1": 1, "0": 0, "-1": 1, "-2": 0}, "capture_of_a_carrier": {"charge_before": -2, "captures": "hole", "zero_phonon_line_eV": 4.05, "relaxation_energy_eV": 1.76, "mean_phonon_energy_meV": null, "huang_rhys_factor": null, "classical_barrier_to_nonradiative_capture_eV": null, "emission_peak_if_radiative_eV": 2.3, "emission_width_at_300_K_eV": 0.81}}, "structure": {"cell": {"a": 9.634, "b": 8.048, "c": 13.611, "beta": 113.51}, "sites": [["Pr", "4e", 0.0903, 0.2129, 0.4619], ["Pr", "4e", 0.317, 0.0791, 0.2676], ["H", "4e", 0.1439, 0.7453, 0.3339], ["H", "4e", 0.2784, 0.0713, 0.8298], ["H", "4e", 0.3053, 0.7294, 0.5213], ["H", "4e", 0.3603, 0.0307, 0.7515], ["H", "4e", 0.5026, 0.6077, 0.4794], ["P", "4e", 0.0446, 0.6159, 0.3289], ["P", "4e", 0.2678, 0.6953, 0.1001], ["P", "4e", 0.4447, 0.2489, 0.0542], ["O", "4e", 0.0571, 0.1682, 0.1142], ["O", "4e", 0.0609, 0.0885, 0.2895], ["O", "4e", 0.1398, 0.0362, 0.8797], ["O", "4e", 0.1444, 0.5641, 0.0446], ["O", "4e", 0.1924, 0.6718, 0.6435], ["O", "4e", 0.3362, 0.1894, 0.1052], ["O", "4e", 0.3447, 0.1165, 0.7973], ["O", "4e", 0.3431, 0.1557, 0.4529], ["O", "4e", 0.4115, 0.6185, 0.181], ["O", "4e", 0.4179, 0.6597, 0.8707]], "relaxed_in": "r²SCAN", "starting_structure": "a measured one from the Crystallography Open Database"}, "ground_state": {"method": "r²SCAN", "program": "our DFT code", "energy_above_hull_meV_per_atom": 29, "magnetic_order_without_4f_moments": "none"}, "notes_on_the_results": {"notes": ["At a charge of −2, it has 2 Pr at 2.18 Å, 1 H at 2.51 Å and 1 O at 2.64 Å, and one O atom has moved 1.1 Å away from it. At a charge of −1, with one unpaired electron and 76% of the atoms' spin on one O, it has 1 P at 1.51 Å, and one O atom has moved 1.1 Å away from it. At a charge of 0, it has 1 O at 1.50 Å and 1 P at 1.61 Å, and one H atom has moved 0.7 Å away from it. At a charge of +1, with one unpaired electron and 86% of the atoms' spin on two O, it has 1 O at 1.35 Å, and one H atom has moved 0.8 Å away from it.", "At a charge of +2 it or the atoms near it can rearrange, but the best such structure that was found misses being stable by 0.00 eV where it comes nearest: it has 2 O at 1.44 to 1.47 Å.", "At a charge of −2 the defect can capture a hole from the valence-band top, which frees 4.05 eV. The atoms then rearrange, by 34.4 amu^½ Å in mass-weighted distance, and give 1.76 eV to phonons, so the emission peaks at 2.30 eV. Of that relaxation, 0.31 eV is the correction for the cell's size, mostly for the ions' polarisation beyond it. The motion and its forces are only those within the cell. An atom moves by 1.5 Å or more, so that distance is too long if a like site lies nearer. By the forces that set off that motion, the phonons' mean energy is 51 meV, and so the Huang–Rhys factor is 35. That makes the band 0.70 eV wide at half its height in the cold, and 0.81 eV at 300 K. The two states' parabolas cross 0.75 eV up, which is the classical barrier to capture without light. Any error in HSE06's gap passes into these energies. One pair of parabolas doesn't describe so long a move, so the phonons' energy, the Huang–Rhys factor and the barrier can't be trusted. The hole is taken from its band's edge, though by this method it first traps itself in this crystal, by 0.99 eV, which would lower the zero-phonon line by as much. In our tests in GaN, this method's emission peaks were 0.15 to 0.9 eV too low.", "With the Fermi level less than 1.50 eV below the conduction-band bottom its energy is below zero, so it would form until it had pushed the Fermi level back.", "By this method, the last hole at a charge of +1 is bound hardly more deeply, if at all, than one that traps itself in the perfect crystal, which gains 0.99 eV with its self-interaction avoided. So it may belong or pass to the host, and that charge may not be stable. Each charge's spin was chosen in PBEsol, at a k-point that splits degenerate levels, so a higher one may be the true one. Only its likeliest places were calculated, so a lower one may have been missed. Only the nearest neighbours are listed, so longer bonds may be left out. HSE06 often makes so wide a gap too narrow, by a few tenths of an eV or, in the widest, by over 2 eV, so levels may lie further from one edge or both than is given, and one just inside the true gap may be missed. The edges' error also passes into the formation energies of charged states, and of those with a shallow or localised carrier."]}, "run_times": {"this_property": ["Our DFT code, r²SCAN single point (80 atoms, 12 k-points): 16 s on 16 vCPUs (Intel Xeon).", "Our DFT code, HSE06 single point with band energies (80 atoms, 9 k-points, bands at 2 k-points): 4.7 min on 32 vCPUs (Intel Xeon).", "Our DFT code, r²SCAN single point with band energies (80 atoms, 24 k-points, bands at 4 k-points): 43 s on 16 vCPUs (Intel Xeon).", "Our DFT code, r²SCAN DFPT Γ-point phonons, permittivity and Born charges with their ground state (80 atoms, 12 k-points): 75 min on 16 vCPUs (AMD EPYC).", "pydefect, finite-size charge corrections, 17 runs: 2 to 4 s each on 4 vCPUs (AMD EPYC), summing to 49 s.", "Its runs, timed or not, include those on the perfect crystal, and any on an element, but not those behind its hull of competing phases."]}}